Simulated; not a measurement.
{"formula": "BeS", "space_group": "F-43m", "property": "relaxed structure and ground state", "method": {"name": "RPBE", "program": "dft", "in_general": "The crystal is relaxed with density functional theory in a plane-wave PAW code, using RPBE, a GGA functional, with spin. DFT starts from a learned potential's guess (PET-MAD or PET-OMat) where that lies near the starting structure, and from the starting structure too where the guess goes far. A few collinear magnetic orders are tried wherever a moment survives, and the relaxation keeps the starting symmetry unless such an order lowers it. All this is at 0 K, for perfectly ordered crystals, without zero-point energy, spin–orbit coupling, a Hubbard U or long-range dispersion forces."}, "structure": {"cell": {"a": 4.917}, "sites": [["Be", "4a", 0, 0, 0], ["S", "4c", 0.25, 0.25, 0.25]], "relaxed_in": "RPBE", "starting_structure": "a measured one from the Crystallography Open Database", "before_relaxation": {"space_group": "F-43m", "cell": {"a": 4.85}, "sites": [["Be", "4a", 0, 0, 0], ["S", "4c", 0.25, 0.25, 0.25]]}}, "values": {"volume_Å3_per_atom": 14.86, "density_g_per_cm3": 2.29, "formation_energy_eV_per_atom": -1.002, "band_gap_eV": 3.32, "least_direct_gap_eV": 5.65, "magnetic_order": "none"}, "measured": ["Measured at an unlisted temperature: a = 4.850 Å (Wyckoff, Crystal Structures, volume 1, 1963; COD 9008836). That cell is probably in the old kX units, and so may be 0.2% too short. The relaxed volume is 4.2% larger."], "notes_on_the_results": {"notes": ["Relaxed BeS: space group F-43m, 2 atoms in the primitive cell, 14.86 Å³ per atom, 2.29 g/cm³", "Neighbours: Be has 4 S at 2.13 Å [BeS₄ tetrahedron]. S has 4 Be at 2.13 Å. The shortest Be–Be distance is 3.48 Å.", "Formation energy: −1.002 eV per atom, from hcp Be (space group P6_3/mmc) and orthorhombic S₈ (space group Fddd).", "Magnetism: no moments survive from a start with parallel spins.", "Band gap (RPBE): 3.32 eV, indirect, from Γ to X. The least direct gap is 5.65 eV, at a point near k = (0.07, 0.05, 0). Here k is in the reciprocal axes of the conventional cell."]}, "run_times": {"this_calculation": ["RPBE single point, 2 runs (2 atoms): 1 s (7×7×7 k-mesh, spin-polarised) and 1 s (11×11×11 k-mesh) on 4 vCPUs (Intel Xeon).", "RPBE relaxation (2 atoms, 7×7×7 k-mesh, 5 steps): 2 s on 4 vCPUs (Intel Xeon).", "RPBE single point with band energies, 4 runs (2 atoms, 7×7×7 k-mesh): from 1 s (bands at 73 k-points) to 2 s (bands at 15 k-points) on 4 vCPUs (Intel Xeon), summing to 6 s.", "Together these used 40 vCPU-seconds."]}}